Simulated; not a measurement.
{"formula": "LaAlTeO6", "space_group": "P-31c", "property": "Seebeck coefficient against doping and temperature", "of": {"carriers": "electrons"}, "method": {"name": "Boltzmann equation at a constant relaxation time, on HSE06's bands with spin–orbit coupling", "program": "The DFT code and BoltzTraP2 26.3.1", "known_error": "In our only tests with gaps over 1 eV in r²SCAN, on three oxides and TiCoSb, whose gaps reach 2.2 eV, it fell short of all 14 measured coefficients, typically by a third. Our tests had bands that were fitted to HSE06's levels at fewer k-points. Our checks add no k-points between the lines that a note describes, so a value can occasionally be off by several times what they show, above all where many bands cross near an edge, as in a supercell."}, "notes": ["Each mass is that of one parabolic band with as many electrons and the same conductivity or Seebeck coefficient.", "The values without an axis are for grains of all orientations side by side.", "While one sign of carrier conducts, the coefficient depends on how the relaxation time changes with energy, and not on its length. The second set of values has scattering in proportion to the density of states, which in doped crystals missed measurements by more, nearly always falling short, and sometimes had the wrong sign.", "The highest power factor is sought among the dopings of 10¹⁷ to 10²¹ per cm³ that give the coefficient the carriers' own sign, and leave the Fermi level within 0.5 eV of the gap.", "Doping only moves the Fermi level in the static crystal's bands, which is crude at 10²¹ per cm³. Phonon drag and polarons are left out, and whether the crystal can be so doped or so heated isn't calculated.", "The remaining notes are on the crystal's structure and ground state.", "The gap in r²SCAN is typically 20 to 30% too narrow, by our tests."], "values": {"net_doping_per_cm3": [1e+18, 1e+19, 1e+20, 1e+21], "seebeck_coefficient_microvolt_per_K": {"300 K": [-432, -240, -86, -31], "600 K": [-528, -332, -154, -59], "900 K": [-595, -398, -212, -90]}, "seebeck_coefficient_with_scattering_by_density_of_states_microvolt_per_K": {"300 K": [-381, -191, -49, 49], "600 K": [-469, -273, -98, 35], "900 K": [-525, -328, -141, 10]}, "seebeck_coefficient_by_axis_microvolt_per_K": {"a": {"300 K": [-433, -240, -88, -26], "600 K": [-530, -334, -156, -51], "900 K": [-595, -398, -212, -79]}, "c": {"300 K": [-430, -238, -82, null], "600 K": [-522, -326, -147, null], "900 K": [-594, -398, -215, null]}}, "conductivity_over_relaxation_time_1e18_per_ohm_m_s": {"300 K": [0.044, 0.43, 3.9, 22], "600 K": [0.039, 0.39, 3.6, 20], "900 K": [0.032, 0.32, 2.9, 17]}, "conductivity_over_relaxation_time_by_axis_1e18_per_ohm_m_s": {"a": {"300 K": [0.049, 0.49, 4.5, 27], "600 K": [0.045, 0.44, 4.1, 23], "900 K": [0.037, 0.37, 3.4, 19]}, "c": {"300 K": [0.032, 0.31, 2.8, null], "600 K": [0.028, 0.27, 2.5, null], "900 K": [0.022, 0.22, 2.0, null]}}, "fermi_level_above_the_conduction_band_bottom_eV": {"300 K": [-0.07, 0.0, 0.11, 0.39], "600 K": [-0.19, -0.07, 0.09, 0.35], "900 K": [-0.35, -0.16, 0.03, 0.3]}, "conductivity_mass_in_electron_masses": {"300 K": [0.65, 0.66, 0.72, 1.3], "600 K": [0.72, 0.73, 0.79, 1.4], "900 K": [0.88, 0.89, 0.96, 1.7]}, "seebeck_mass_in_electron_masses": {"300 K": [0.62, 0.62, 0.65, 1.0], "600 K": [0.65, 0.66, 0.68, 1.0], "900 K": [0.73, 0.73, 0.77, 1.1]}, "highest_power_factor_over_relaxation_time_1e10_W_per_m_K2_s": {"300 K": 3.2, "600 K": 8.6, "900 K": 15}, "doping_at_that_power_factor_per_cm3": {"300 K": 4e+19, "600 K": 1e+20, "900 K": 3e+20}, "seebeck_coefficient_at_that_power_factor_microvolt_per_K": {"300 K": -133, "600 K": -135, "900 K": -143}, "gap_of_these_bands_eV": 5.63}, "structure": {"cell": {"a": 5.069, "c": 10.484}, "sites": [["La", "2b", 0, 0, 0], ["Al", "2c", "1/3", "2/3", 0.25], ["Te", "2d", "2/3", "1/3", 0.25], ["O", "12i", 0.0018, 0.3771, 0.1478]], "relaxed_in": "r²SCAN", "starting_structure": "a calculated one from the Alexandria database"}, "ground_state": {"method": "r²SCAN", "program": "dft", "energy_above_hull_meV_per_atom": 0, "magnetic_order": "none"}, "notes_on_the_results": {"notes": ["HSE06's levels were calculated at every k-point. A rough fit to them, from r²SCAN's bands, served only to choose the first of those k-points.", "The bands have a gap of 5.63 eV, against a gap of 4.52 eV in r²SCAN with spin–orbit coupling. HSE06 places f bands only roughly, so these results would be unreliable if the narrow f bands of La lay near a band edge, which this calculation doesn't tell.", "Within 0.3 eV of their bottom, the conduction bands have minima at Γ (one valley).", "The sums count the calculated bands' states within 1.2 eV of the band edges, with BoltzTraP2's limit on the Fermi function's argument (fd._FD_XMAX) set to 60. For the second set, our script finds the mean squared velocity at each energy in bins of 0.005 meV, on up to eight randomly shifted k-meshes.", "BoltzTraP2 interpolated the bands from 257 k-points that symmetry leaves distinct, and misses further points near the edges by about 2 meV. The crystal's lattice planes lie up to 10.5 Å apart, so each k-point near a band edge was put on a line of 16 across the zone, at right angles to those planes. As a check, the sums were repeated with lines of half as many, and with a Fourier series that is smoother from one line to the next, each time with other random shifts. That changes the given tables of Seebeck coefficients and conductivities by 4% or less, with a coefficient's size taken as at least 86 μV/K and at most 500. Any that it changes by over 5%, or doesn't give, is null, as is an axis's coefficient wherever its conductivity is. So is any mass or power factor that rests on one, or itself changes by over 10%, or whose best doping isn't settled."]}, "run_times": {"this_property": ["r²SCAN+SOC single point with band energies, 4 runs (18 atoms, 48 k-points): from 5 s (bands at 8 k-points) to 37 s (bands at 89 k-points) on 16 vCPUs (AMD EPYC), summing to 70 s.", "Gaussian-process model of a hybrid's correction to the bands, 3 runs: 1 to 2 s each on 4 vCPUs (AMD EPYC), summing to 4 s.", "HSE06+SOC single point with band energies, 3 runs (18 atoms, 32 k-points, light settings): from 1.9 min (bands at 9 k-points) to 2.5 min (bands at 12 k-points) on 16 vCPUs (AMD EPYC), summing to 6.7 min.", "HSE06+SOC single point with band energies, 6 runs (18 atoms, 32 k-points, light settings): from 3.0 min (bands at 8 k-points) to 11 min (bands at 59 k-points) on 16 vCPUs (Intel Xeon), summing to 54 min.", "BoltzTraP2, band interpolation and Boltzmann transport, 3 runs (18 atoms, 18 bands): from 28 s (133 irreducible k-points) to 33 s (257 irreducible k-points) on 4 vCPUs (Intel Xeon), summing to 91 s.", "BoltzTraP2, band interpolation and search for valleys (18 atoms, 18 bands, 87 irreducible k-points): 2 s on 4 vCPUs (Intel Xeon).", "Together these used 17 vCPU-hours."]}}